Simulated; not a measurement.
{"formula": "AcAgMo2O8", "space_group": "P-3m1", "property": "relaxed structure and formation energy", "method": {"name": "r²SCAN", "program": "dft", "known_error": "On oxides and halides in our tests, it missed measured formation enthalpies by 0.07 eV per atom and volumes by 1% on average."}, "notes": ["A learned potential took the relaxation's first steps, and DFT finished it. No distortion of lower symmetry was looked for, except any that an order of spins or orbitals brings, so the crystal may be unstable against one.", "The values with spin–orbit coupling rest on a further run, with no atom moved. All the others leave it out.", "The hull is built from a list of measured and predicted phases of these elements, in the same method. Most of those were relaxed by a learned potential and then loosely by DFT, which in a few left the potential's cell as it was.", "In our tests the cohesive energies of 22 transition metals missed by 0.4 eV per atom on average, and a compound carries its elements' errors in proportion.", "A label such as O1 counts that element's sites, in the structure's order.", "The formation energy is relative to fcc Ag, fcc Ac, bcc Mo and O₂ molecules.", "Our list of phases has no other structure of this formula, so none was compared.", "Actinium has no stable isotope, so this crystal is radioactive.", "r²SCAN puts Cu's and Ag's filled d levels too high, so such a compound's gap is typically 0.8 to 1.5 eV too narrow, and can close."], "values": {"formation_energy_eV_per_atom": -2.255, "energy_above_hull_meV_per_atom": 80, "cohesive_energy_eV_per_atom": 5.62, "band_gap_eV": 3.61, "gap_is_direct": false, "least_direct_gap_eV": 3.63, "density_g_per_cm3": 4.88, "volume_Å3_per_atom": 18.58, "magnetic_order": "none", "formation_energy_with_spin_orbit_eV_per_atom": -2.253, "band_gap_with_spin_orbit_eV": 3.55, "least_direct_gap_with_spin_orbit_eV": 3.56, "dimensions_of_bonding": 3, "is_polar": false, "nearest_neighbours_Å": {"Mo–O": 1.71, "Ac–O": 2.49, "Ag–O": 2.55}, "neighbours": {"Ag": "6 O at 2.55 Å [AgO₆ octahedron, angles 78 to 102°]", "Ac": "6 O at 2.49 Å [AcO₆ octahedron, angles 80 to 100°]", "Mo": "4 O (1 at 1.71 and 3 at 1.79 Å) [MoO₄ tetrahedron]", "O1": "1 Mo at 1.71 Å", "O2": "1 Mo at 1.79 Å, 1 Ac at 2.49 Å and 1 Ag at 2.55 Å"}, "shortest_distances_of_other_pairs_Å": {"Ag–Ac": 3.41, "Ag–Mo": 3.73}, "lowest_mixture_of_other_formulas": [{"formula": "Ac2Mo3O12", "space_group": "C2/c", "share_of_atoms": 0.708, "formation_energy_eV_per_atom": -2.756, "structure_is_by_analogy": true}, {"formula": "Ag2MoO4", "space_group": "Fd-3m", "share_of_atoms": 0.292, "formation_energy_eV_per_atom": -1.314, "structure_is_from": "the Materials Project"}], "energy_above_that_mixture_meV_per_atom": 80}, "structure": {"cell": {"a": 6.145, "c": 6.817}, "sites": [["Ag", "1a", 0, 0, 0], ["Ac", "1b", 0, 0, 0.5], ["Mo", "2d", "1/3", "2/3", 0.1699], ["O", "2d", "1/3", "2/3", 0.919], ["O", "6i", 0.1743, 0.8257, 0.2561]], "relaxed_in": "r²SCAN", "before_relaxation": {"source": "a calculated one from the Alexandria database", "space_group": "P-3m1", "cell": {"a": 6.248, "c": 6.918}, "sites": [["Ag", "1a", 0, 0, 0], ["Ac", "1b", 0, 0, 0.5], ["Mo", "2d", "1/3", "2/3", 0.1782], ["O", "2d", "1/3", "2/3", 0.9271], ["O", "6i", 0.1738, 0.8262, 0.2635]]}}, "notes_on_the_results": {"notes": ["Through its 6 O, Ag shares faces with 2 Ac, and corners with 6 Mo. Through its 6 O, Ac shares faces with 2 Ag, and corners with 6 Mo. Through its 4 O, Mo shares corners with 3 Ag and 3 Ac.", "No moments survive from a start with parallel spins.", "The band gap is indirect, from A to M. The least direct gap lies at M."]}, "run_times": {"relaxation_and_ground_state": ["The learned potential PET-MAD, first guess at the structure, which DFT may not use (12 atoms): 9 s on 4 vCPUs (AMD EPYC).", "r²SCAN single point, 3 runs (12 atoms): from 10 s (36 k-points) to 53 s (4×4×4 k-mesh, spin-polarised) on 4 vCPUs (Intel Xeon), summing to 91 s.", "r²SCAN relaxation (12 atoms, 4×4×4 k-mesh, 8 steps): 99 s on 4 vCPUs (Intel Xeon).", "r²SCAN single point with band energies, 2 runs (12 atoms, 4×4×4 k-mesh): 14 s (bands at 9 k-points) and 24 s (bands at 39 k-points) on 4 vCPUs (Intel Xeon).", "r²SCAN+SOC single point with band energies (12 atoms, 36 k-points, bands at 10 k-points): 33 s on 16 vCPUs (Intel Xeon).", "Together these used 25 vCPU-minutes."]}}